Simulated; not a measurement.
{"formula": "GaAlO3", "space_group": "Pna2_1", "property": "point defect", "of": {"defect": "Al on Ga's site", "site": ["Ga", "4a", 0.1848, 0.8421, 0.1862]}, "method": {"name": "HSE06 supercell at one k-point, with the atoms held where r²SCAN left them after a search in PBEsol, and corrected for its size", "program": "VASP 6.6.1, with our DFT code for the band gap and the permittivities, and pydefect 0.10.1 for the correction"}, "notes": ["An electron that might trap itself beside it wasn't sought. Only the nearest neighbours are listed, so longer bonds may be left out.", "The remaining notes are on the crystal's structure and ground state.", "The gap in r²SCAN is typically 20 to 30% too narrow, by our tests."], "caution": "Some of these results are doubtful; see the notes after them.", "structure": {"cell": {"a": 4.94, "b": 8.513, "c": 9.063}, "sites": [["Ga", "4a", 0.1811, 0.1495, 0], ["Ga", "4a", 0.1848, 0.8421, 0.1862], ["Al", "4a", 0.1787, 0.4659, 0.2016], ["Al", "4a", 0.1888, 0.1576, 0.4093], ["O", "4a", 0.0175, 0.6793, 0.0592], ["O", "4a", 0.0301, 0.3359, 0.0597], ["O", "4a", 0.0372, 0.0126, 0.5605], ["O", "4a", 0.1491, 0.8308, 0.8223], ["O", "4a", 0.1511, 0.5073, 0.7909], ["O", "4a", 0.1685, 0.155, 0.7954]], "relaxed_in": "r²SCAN", "starting_structure": "a calculated one from the Materials Project"}, "values": {"host_band_gap_eV": 5.28, "stable_charges": null, "transition_levels": [{"charges": "+1/0", "above_valence_band_eV": null, "below_conduction_band_eV": null}]}, "ground_state": {"method": "r²SCAN", "program": "our DFT code", "energy_above_hull_meV_per_atom": 30, "magnetic_order": "none"}, "notes_on_the_results": {"notes": ["Charges from +2 to −2 were calculated, in a supercell of 80 atoms whose images lie 9.8 Å apart. There, at one mean-value k-point, away from Γ, VASP relaxed 18 defect structures with PBEsol, and then, with r²SCAN, the best at each charge that the defect held. A relaxation stops, often at its first step in the second functional, once it is predicted to gain under 4 meV more in the first or 8 meV in the second, and that gain is counted. One that runs out of steps may have up to 50 meV left. The size correction (after Kumagai and Oba) uses a static permittivity of 13.6 to 15.5 by axis. Of two sites it is on the one that is lowest at a charge of 0, by 0.00 eV in PBEsol. Its other charges were started only there, and on another site its levels may differ.", "VASP then ran HSE06 on two of the defect's structures and on the perfect cell, with the atoms held. Those are the states that were stable in r²SCAN or might become so, and the hybrid hasn't tested any other charge. The valence-band top is the perfect cell's highest level, moved by r²SCAN's step from its k-point to the true top, and the gap of 5.3 eV is HSE06's by our DFT code.", "The study in r²SCAN has these doubts. A hole traps itself beside it by 1.30 eV, and in the perfect crystal by 1.29 eV, so the defect hardly binds it, and the energy and levels at a charge of +1 aren't counted. The hybrid ran only on its structures, so a level beside a charge of +1 isn't settled here either.", "As the Fermi level rises through the gap, the defect's charge seems to go from +1 to 0. (+1/0) isn't settled, and came out 0.61 eV above the valence-band top and 4.67 eV below the conduction-band bottom. No negative state was found to be stable in the gap.", "Counting from the valence-band top, the study from r²SCAN's energies, in the same gap, has (+1/0) at 1.30 eV. That study's energy at a charge of +1 isn't plain r²SCAN's, whose self-interaction tends to spread a carrier. The trapped hole's energy is taken from its orbital, as calculated in the same structure without that carrier. Not all of that study's levels are settled.", "At a charge of 0, it has 6 O at 1.82 to 1.95 Å, where Ga had 6 O at 1.88 to 2.01 Å. At a charge of +1, with one unpaired electron and 78% of the atoms' spin on one O, it has 6 O at 1.83 to 1.95 Å, where Ga had 6 O at 1.88 to 2.01 Å.", "With self-interaction taken out, the study in r²SCAN traps a hole 1.30 eV from the valence-band top, at a charge of +1. Methods can differ by half an eV or more on such a carrier, even on one structure.", "HSE06 often makes so wide a gap too narrow, by a few tenths of an eV or, in the widest, by over 2 eV, so levels may lie further from one edge or both than is given, and one just inside the true gap may be missed.", "Another form of this crystal is 3 meV per atom lower, so this one may be unstable to a distortion that this supercell can't hold."], "on_the_method": {"known_error": "This sort of defect wasn't checked systematically, but donors' levels deeper than 0.1 eV were 0.3 eV from measured ones on average, and anion vacancies' 0.5 eV."}}, "run_times": {"this_property": ["Our DFT code, r²SCAN single point (40 atoms, 24 k-points): 20 s on 4 vCPUs (AMD EPYC).", "Our DFT code, HSE06 single point with band energies (40 atoms, 16 k-points, bands at 1 k-point): 2.2 min on 16 vCPUs (AMD EPYC).", "Our DFT code, r²SCAN single point with band energies (40 atoms, 54 k-points, bands at 4 k-points): 14 s on 16 vCPUs (AMD EPYC).", "Our DFT code, r²SCAN DFPT Γ-point phonons, permittivity and Born charges with their ground state (40 atoms, 24 k-points, further k-points of its own for the field's response): 2.5 min on 16 vCPUs (AMD EPYC).", "pydefect, finite-size charge corrections, 21 runs: 2 to 4 s each on 4 vCPUs (AMD EPYC), summing to 60 s.", "Its runs, timed or not, include those on the perfect crystal, and the semilocal search for the defect's structures."]}}